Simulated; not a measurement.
{"step": "Al(CH3)F* → AlF* + CH3*", "face": "Al₃Ti(110)", "about": "Part of a network of reactions for the thermal atomic layer deposition of Al3Ti on itself. The slab was cut from the crystal at rev-vdW-DF2's lattice (a = 3.833, c = 8.610 Å), and is 8.1 Å thick, with its lowest 57% of atoms held and Al outermost. In rev-vdW-DF2 it had the lowest surface energy of 23 endings of 9 low-index faces that aren't polar, each in its smallest cell, at chemical potentials midway between those of the film's equilibria with its two neighbouring solids. In rev-vdW-DF2's tests of this slab with Cl, CO and an adatom, a finer k-mesh than the energies' moved an energy of adsorption by up to 0.03 eV (1.9%), a wider cell (where the site was the same) by 0.007 eV (0.5%), and more held layers by 0.07 eV (4.5%), where the percentages are of those energies' mean size.", "method": "Plane-wave PAW DFT in our DFT code. rev-vdW-DF2 made the structures and vibrations, from starts that learned potentials proposed, and r²SCAN+rVV10, optB88-vdW and RPBE are single points on those structures. optB88-vdW is close kin to rev-vdW-DF2, so their agreement shows little, and RPBE has no dispersion, so it binds large fragments too weakly. A star marks what is adsorbed. Each fragment is alone in its cell on a clean face, where a film that grows is crowded and rough. Energies are electronic, with no zero-point energy unless they say so. The slab is Al66Ti18, with its lowest 48 atoms held, in a cell of 1.40 nm² by 25 Å, with a dipole correction. Its k-mesh is 2×2 shifted for structures and 3×3 shifted for energies, which are extrapolated from a Gaussian smearing of 0.2 eV. Each energy had a search for lower electronic states. rev-vdW-DF2's also tested for a magnet, and the other methods have spin only where it found one. Wavenumbers are with the slab held still, so by the reduced mass the stretch of a bond to one of its atoms is too low, by up to about half where that atom is much the lighter. Reactants and products are each at their lowest found, and apart, from runs that aren't among those timed here. Atoms count as bonded within 1.22 times the sum of their covalent radii plus 0.1 Å, and hollows of different stacking aren't told apart.", "search": "The learned potential PET-MAD began 18 scans and 40 guesses with the bonds half made, and refined the lowest, which it also tried at 24 other places. Another learned potential climbed from 32 copies of the lowest tops. DFT tried 1 of the lowest paths, and a lower one may exist. Moves between sites and conformers are taken to be faster than the step. One calculator jumped between all these structures, which is the likely cause of any warning on its trajectory's energy.", "known_errors": ["Against 15 barriers of small molecules on Ru, Rh, Ir and NiAl, derived from measurements (three are those of functionals that match molecular beams, one of them RPBE), the mean absolute error was 0.41 eV (46% of the mean size) in rev-vdW-DF2, 0.50 (55%) in r²SCAN+rVV10, 0.35 (39%) in optB88-vdW and 0.16 (18%) in RPBE. On average rev-vdW-DF2 put the 7 from the gas 0.56 eV (77%) too low, the 5 splittings on the surface 0.29 eV (31%) too low and the 3 recombinations 0.28 eV (22%) too high. In rev-vdW-DF2, 29 differences between them of over 0.2 eV (0.87 on average) were 58% off, and 86% had the right sign. So rev-vdW-DF2 missed our pass mark (0.2 eV and 25%, with differences under 50% off and 85% right in sign). RPBE met it. Trends between faces are barely tested. No measured case had a halogen, a precursor or a large ligand, or was on Mo or a silicide.", "In all 26 whole reactions that were checked against tabulated enthalpies (of metal halides, carbonyls and RuO₄), all four methods put the way from the gaseous precursor to the film too far uphill, by a mean 1.6 to 1.9 eV a molecule (47% to 57% of the mean size). Their spread doesn't show this error, and how it's shared among the steps is unknown.", "A random 162 steps were searched again on PET-MAD alone, about three times as hard and from another seed. In rev-vdW-DF2 its top was over 0.1 eV lower (about 14% of a typical barrier) in 24, and that much higher in 11. Only 10 of the lower ones were converged saddles that lead to the products, and those were at most 0.5 eV lower.", "As a test of the program alone, VASP made r²SCAN+rVV10 single points on the same structures for 1099 steps of smaller fragments without spin. Its barriers differed from our DFT code's by a mean 0.004 eV (0.6% of their mean size), and by at most 0.03."], "outcome": "The top is a saddle that was converged on DFT's forces, with a negative curvature along its mode. DFT relaxations from its two sides gave the structures before and after it. Those could stop at 0.05 eV/Å, so either may be a shelf and no true minimum.", "top_above_the_reactants_eV": {"rev-vdW-DF2": 0.53, "r²SCAN+rVV10": 0.57, "optB88-vdW": 0.54, "RPBE": 0.53, "range": "0.04 eV, 7% of their mean size (0.04 eV without RPBE)"}, "reaction_energy_eV": {"rev-vdW-DF2": 0.65, "r²SCAN+rVV10": 0.76, "optB88-vdW": 0.65, "RPBE": 0.57, "range": "0.19 eV, 29% of their mean size (0.11 eV without RPBE)", "signs": "agree"}, "rates": {"about": "By transition-state theory, at kT/h over the highest in free energy of the top and the two sides, with no tunnelling, diffusion or count of equivalent paths. Where two fragments meet, a constant is per site, and is to be multiplied by both coverages. The adsorbate's atoms vibrate harmonically on a rigid slab, with imaginary modes and those under 50 cm⁻¹ raised to that, which understates the entropy of what is loosely bound.", "°C": [200, 300, 400], "forward": {"rev-vdW-DF2_zero_point_change_to_the_top_eV": -0.01, "rev-vdW-DF2_prefactor_over_the_top_at_300_°C_per_s": "2.9e+12", "log10_rate_constant_per_s": {"rev-vdW-DF2": [7.0, 7.9, 8.6], "r²SCAN+rVV10": [6.0, 7.5, 8.3], "optB88-vdW": [6.8, 7.8, 8.5], "RPBE": [6.9, 7.9, 8.6], "range": [1.0, 0.4, 0.3], "range_without_RPBE": [1.0, 0.4, 0.3]}}, "backward": {"rev-vdW-DF2_zero_point_change_to_the_top_eV": 0.0, "rev-vdW-DF2_prefactor_over_the_top_at_300_°C_per_s": "3.4e+11", "log10_rate_constant_per_s": {"rev-vdW-DF2": [12.8, 12.6, 12.4], "r²SCAN+rVV10": [13.0, 13.1, 12.9], "optB88-vdW": [12.6, 12.4, 12.3], "RPBE": [11.9, 11.9, 11.8], "range": [1.1, 1.2, 1.1], "range_without_RPBE": [0.4, 0.7, 0.6]}}}, "in_rev-vdW-DF2": {"apart": {"Al(CH3)F*": "Al to 4 Al and 1 Ti; F to 1 Al", "AlF*": "Al to 4 Al and 1 Ti", "CH3*": "C to 1 Al"}, "along_the_path": {"before": {"eV_against_the_top_on_the_structures_mesh": -0.03, "parting_Al1–C2_Å": 2.19, "bonded": "Al to 3 Al and 1 Ti; C to 1 Al"}, "top": {"eV_against_the_top_on_the_structures_mesh": 0.0, "parting_Al1–C2_Å": 2.66, "bonded": "Al to 4 Al and 1 Ti; C to 1 Al"}, "after": {"eV_against_the_top_on_the_structures_mesh": -0.01, "parting_Al1–C2_Å": 2.99, "bonded": "Al to 4 Al and 1 Ti; C to 1 Al"}}, "at_the_top": {"bonds_to_the_slab_Å": {"Al1–Ti(s)": [2.55], "Al1–Al(s)": [2.75, 2.87, 2.95, 3.04], "C2–Al(s)": [2.06]}, "own_bonds_Å": {"C2–H3": 1.1, "C2–H4": 1.1, "C2–H5": 1.1, "Al1–F6": 1.67}, "bader_charge_e": -0.85, "bader_charges_e": {"Al1": 0.78, "C2": -0.78, "H3": 0.01, "H4": 0.01, "H5": 0.02, "F6": -0.88}, "work_function_eV": {"clean": 4.3, "with_it": 4.55}, "d_band_centre_of_the_bonded_atoms_when_clean_eV": 1.23, "largest_move_of_a_slab_atom_Å": 0.29, "wavenumbers_cm-1": "38i 54 103 108 130 161 199 225 418 570 630 785 1181 1385 1398 2903 2969 2990", "structure_Å": "Al1 0.00 0.00 1.28; C2 -1.28 -2.10 2.31; H3 -1.97 -1.39 2.79; H4 -0.32 -2.05 2.85; H5 -1.68 -3.11 2.50; F6 0.28 0.42 2.87; Ti(s) 0.10 0.12 -1.27; Al(s) -1.35 -2.17 0.25; Al(s) 1.47 2.31 -0.04; Al(s) 1.48 -2.05 -0.07; Al(s) -1.31 2.30 -0.03"}}, "notes": ["In rev-vdW-DF2, r²SCAN+rVV10, optB88-vdW, RPBE the top lies below the reactants or the products, so the barrier is only the rise to the higher of those."], "run_times": ["a search for a fragment's poses with the learned potential PET-MAD (90 atoms): 602 s on 16 vCPUs (Intel Xeon).", "a search for a step's saddles with the learned potential PET-MAD (90 atoms): 1,141 s on 16 vCPUs (Intel Xeon).", "rev-vdW-DF2 search for a saddle and its ends in our DFT code, with the learned potential PET-MAD choosing the steps (90 atoms): 265 s on 16 vCPUs (Intel Xeon).", "rev-vdW-DF2 relaxation of a slab in our DFT code (84 atoms): 22 s on 16 vCPUs (AMD EPYC).", "rev-vdW-DF2 single point on a slab in our DFT code, with a search for lower electronic states, 3 runs (84 to 90 atoms): 16 to 377 s each on 16 vCPUs (AMD EPYC).", "r²SCAN+rVV10 single point on a slab in our DFT code, with a search for lower electronic states, 2 runs (84 to 90 atoms): 87 to 118 s each on 16 vCPUs (AMD EPYC).", "optB88-vdW single point on a slab in our DFT code, with a search for lower electronic states, 2 runs (84 to 90 atoms): 23 to 64 s each on 16 vCPUs (AMD EPYC, Intel Xeon).", "RPBE single point on a slab in our DFT code, with a search for lower electronic states, 2 runs (84 to 90 atoms): 21 to 56 s each on 16 vCPUs (AMD EPYC, Intel Xeon).", "searches for saddles and their ends with a learned potential, and not DFT (90 atoms): 14 s on one shared H100.", "rev-vdW-DF2 force constants of an adsorbate by finite differences in our DFT code (90 atoms): 1,033 s on 16 vCPUs (Intel Xeon)."]}